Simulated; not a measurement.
{"formula": "NaAgZnCl4", "space_group": "Imma", "property": "spin–orbit splittings at the band edges", "method": {"name": "r²SCAN with spin–orbit coupling", "program": "dft", "known_error": "In our tests on 11 semiconductors with no atom heavier than tellurium, r²SCAN's split-off energies were typically 5% under the measured ones (in Carrier and Wei, arXiv:cond-mat/0403409), while its gaps are usually too narrow, and its spin splittings have had only one test against measurement (Sakano et al., arXiv:1205.3005)."}, "notes": ["The bands, and so the gap, were made self-consistent with spin–orbit coupling, with no atom moved.", "The crystal has an inversion, which with time reversal keeps every level twofold, so no band's spins are split.", "The remaining notes are on the crystal's structure and ground state.", "r²SCAN puts Cu's and Ag's filled d levels too high, so such a compound's gap is typically 1 to 2 eV too narrow, and can close."], "structure": {"cell": {"a": 7.669, "b": 7.771, "c": 10.859}, "sites": [["Na", "4a", 0, 0, 0], ["Ag", "4c", 0.25, 0.25, 0.25], ["Zn", "4e", 0, 0.25, 0.6233], ["Cl", "8h", 0, 0.0085, 0.744], ["Cl", "8i", 0.2435, 0.25, 0.5017]], "relaxed_in": "r²SCAN", "starting_structure": "a calculated one from the Alexandria database"}, "values": {"r²SCAN_gap_without_the_coupling_eV": 2.84, "r²SCAN_gap_with_the_coupling_eV": 2.82, "valence_top_at": "Γ", "conduction_bottom_at": "Γ", "valence_spin_splitting_meV": 0, "valence_spin_splitting_coefficient_α_eV_Å": 0, "conduction_spin_splitting_meV": 0, "conduction_spin_splitting_coefficient_α_eV_Å": 0}, "ground_state": {"method": "r²SCAN", "program": "dft", "energy_above_hull_meV_per_atom": 14, "magnetic_order": "none"}, "notes_on_the_results": {"notes": ["Without the coupling, neither edge is a threefold level that lies clear of the other bands, so no split-off energy is given."]}, "run_times": {"this_property": ["r²SCAN+SOC single point with band energies (14 atoms, 3×3×3 k-mesh, with a search for the band edges over many further k-points): 17 s on 16 vCPUs (Intel Xeon)."]}}